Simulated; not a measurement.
{"formula": "K2Be2SnF8", "space_group": "R-3m", "property": "Mössbauer parameters", "of": {"nucleus": "119Sn"}, "method": {"name": "r²SCAN", "program": "dft", "known_error": "In our tests its isomer shifts missed 27 measured ones by 0.12 mm/s on average, and its splittings were typically a quarter off, and too large for tin(II)."}, "notes": ["The parameters are for atoms at rest. Velocities are for the γ ray of 23.87 keV. The splitting has the sign of eQVzz, for the excited level's tabulated quadrupole moment Q of −132 mb (Stone, IAEA, INDC(NDS)-0833, 2021).", "The isomer shift is against CaSnO₃ or SnO₂, from the density at the nucleus by a straight line that is fitted to the measured shifts of 27 sites. How well it ranks similar crystals hasn't been tested.", "Spin–orbit coupling is left out, which can move the gradients at and beside Sn. In our tests it moved some heavy elements' by next to nothing, and Bi's in Bi₂Se₃ by over half.", "The remaining notes are on the crystal's structure and ground state.", "The gap of a halide in r²SCAN is typically 25 to 35% too narrow, by our tests."], "structure": {"cell": {"a": 5.384, "c": 20.339}, "sites": [["K", "6c", 0, 0, 0.2018], ["Be", "6c", 0, 0, 0.401], ["Sn", "3a", 0, 0, 0], ["F", "6c", 0, 0, 0.3259], ["F", "18h", 0.1574, 0.8426, 0.5733]], "relaxed_in": "r²SCAN", "starting_structure": "a calculated one, made by putting other elements into a structure from the Materials Project or the Crystallography Open Database and relaxing it with the learned potential PET-OMat"}, "values": {"sites": {"Sn": {"isomer_shift_mm_per_s": 4.68, "quadrupole_splitting_mm_per_s": 0.56, "Vzz_1e21_V_per_m2": -6.78, "asymmetry": 0, "Vzz_axis": "along c"}}}, "ground_state": {"method": "r²SCAN", "program": "dft", "energy_above_hull_meV_per_atom": 19, "magnetic_order": "none"}, "notes_on_the_results": {"notes": ["By Löwdin's projections, Sn's valence shell holds 1.84 s and 0.77 p electrons, of which the p orbital along the axis of Vzz holds 0.31 electrons, and the two across it 0.23 each on average. These counts move charge from anions to cations, so they compare only between sites with like neighbours, and to about 0.03 electron. In our tests an imbalance of under 0.2 electron followed the gradient poorly. In a few test crystals an s electron was worth about +3.6 mm/s of shift, and a p electron −0.4."]}, "run_times": {"this_property": ["r²SCAN single point with electric field gradients (13 atoms, 245 k-points): 12 s on 4 vCPUs (Intel Xeon).", "r²SCAN single point (13 atoms, 245 k-points): 15 s on 4 vCPUs (Intel Xeon).", "Together these used 1.8 vCPU-minutes."]}}